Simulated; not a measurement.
{"formula": "ZnSnN2", "space_group": "I-42d", "property": "Raman spectrum", "method": {"name": "harmonic modes at Γ, from force constants, Born charges and Raman tensors by perturbation theory in r²SCAN, with Placzek's formula for a powder's areas at 532 nm and 300 K, off resonance", "program": "The DFT code, with our own scripts for the modes, their symmetries and their areas", "known_error": "In our tests on 40 insulators, half of 110 measured Raman lines were met within 1.4%, and nine in ten within 7%."}, "notes": ["Strongest means of largest area. Widths aren't calculated, and a narrow line may stand taller.", "Only a few kinds of bond are examined in naming a mode's motion, so it may also stretch others.", "The values leave out spin–orbit coupling."], "caution": "Some of these results are doubtful; see the notes after them.", "structure": {"cell": {"a": 4.745, "c": 9.575}, "sites": [["Zn", "4a", 0, 0, 0], ["Sn", "4b", 0, 0, 0.5], ["N", "8d", 0.2468, 0.25, 0.125]], "relaxed_in": "r²SCAN", "starting_structure": "a calculated one from the Open Quantum Materials Database"}, "values": {"lines_allowed_by_symmetry": 13, "strongest_line_cm-1": null, "strongest_line_percent_of_area": null, "strongest_line_efficiency_1e-9_per_cm_per_sr": null, "total_efficiency_1e-9_per_cm_per_sr": null, "lines": [{"frequency_cm-1": 142, "symmetry": "E", "area_percent_of_strongest": null, "kinetic_energy_and_motion": "Zn 50%, Sn 44%"}, {"frequency_cm-1": 155, "symmetry": "B1", "area_percent_of_strongest": null, "kinetic_energy_and_motion": "Zn 66%, Sn 31%"}, {"frequency_cm-1": 155, "symmetry": "B2", "area_percent_of_strongest": null, "kinetic_energy_and_motion": "Zn 62%, Sn 35%"}, {"frequency_cm-1": 178, "symmetry": "E", "area_percent_of_strongest": null, "kinetic_energy_and_motion": "Zn 53%, Sn 42%"}, {"frequency_cm-1": 225, "symmetry": "E", "area_percent_of_strongest": null, "kinetic_energy_and_motion": "Zn 58%, Sn 41%"}, {"frequency_cm-1": 270, "symmetry": "B1", "area_percent_of_strongest": null, "kinetic_energy_and_motion": "Sn 66%, Zn 33%"}, {"frequency_cm-1": 437, "symmetry": "E", "area_percent_of_strongest": null, "kinetic_energy_and_motion": "N 91%; stretches Zn–N"}, {"frequency_cm-1": 440, "symmetry": "B2", "area_percent_of_strongest": null, "kinetic_energy_and_motion": "N 89%; stretches Zn–N"}, {"frequency_cm-1": 521, "symmetry": "E", "area_percent_of_strongest": null, "kinetic_energy_and_motion": "N 90%; stretches Sn–N and Zn–N"}, {"frequency_cm-1": 561, "symmetry": "A1", "area_percent_of_strongest": null, "kinetic_energy_and_motion": "N 100%; stretches Sn–N and Zn–N"}, {"frequency_cm-1": 591, "symmetry": "B1", "area_percent_of_strongest": null, "kinetic_energy_and_motion": "N 96%; stretches Sn–N and Zn–N"}, {"frequency_cm-1": 622, "symmetry": "E", "area_percent_of_strongest": null, "kinetic_energy_and_motion": "N 94%; stretches Sn–N"}, {"frequency_cm-1": 635, "symmetry": "B2", "area_percent_of_strongest": null, "kinetic_energy_and_motion": "N 94%; stretches Sn–N"}], "optical_modes_by_where_symmetry_allows_them": {"Raman": "A1 + 3B1", "Raman and infrared": "3B2 + 6E", "neither Raman nor infrared": "2A2"}, "mean_electronic_permittivity": 8.26}, "ground_state": {"method": "r²SCAN", "program": "dft", "energy_above_hull_meV_per_atom": 8, "magnetic_order": "none"}, "notes_on_the_results": {"notes": ["In r²SCAN the least direct gap is only 0.39 eV, under our limit of 0.7 eV, below which a response of third order depends strongly on the gap, and may not be converged. So the lines' areas are unsettled, and nothing that rests on them counts as a value.", "By the unsettled areas, the line of largest area, at 561 cm⁻¹ and of symmetry A1, has an efficiency of 20096 × 10⁻⁹ per cm and steradian, and 91% of the area of all the transverse lines. Together, they have 22086 × 10⁻⁹ per cm and steradian.", "In the vibration at 561 cm⁻¹, with the largest move of an atom taken as 0.1 Å, the first-order changes of length include +0.06 Å for Zn–N (2.05 Å long) and −0.06 Å for Sn–N (2.07 Å long).", "With a least direct gap of only 0.39 eV in r²SCAN, the Raman strengths are rough, and in our test a gap of 1.2 eV gave ZnO the wrong strongest line. They grow fast as a gap narrows, so any error in the gap shows in them, and a laser of 2.33 eV that is near the real gap, or above it, gives other strengths, by resonance.", "Polar modes are given at their transverse frequencies, with only the Raman area that is scattered within about 15 cm⁻¹ of those. Their longitudinal and oblique waves scatter at other frequencies, up to 686 cm⁻¹, and are left out of the lines, the total and the shares.", "A separate calculation of its harmonic spectrum, by frozen waves, found no imaginary mode at its own wavevectors.", "The remaining notes are on the crystal's structure and ground state.", "The crystal lies 8 meV per atom above another structure of this formula, one from the Materials Project in space group Pna2_1.", "In r²SCAN, a gap as narrow as this crystal's is often half the real one, or less."]}, "run_times": {"this_property": ["r²SCAN DFPT Γ-point phonons, permittivity and Born charges with their ground state (8 atoms, 400 k-points, further k-points of its own for the field's response): 32 s on 16 vCPUs (AMD EPYC).", "r²SCAN DFPT Raman tensors and χ⁽²⁾ with their ground state (8 atoms, 5×5×5 k-mesh, 9×9×9 k-mesh for the density and further k-points of its own for the field's response): 2.3 min on 16 vCPUs (AMD EPYC).", "Together these used 46 vCPU-minutes."]}}